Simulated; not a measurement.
{"series": "Core levels after adsorption of SiH(NMe2)3 on amorphous SiO₂", "what_changes": "how the surface is ended", "about": "These values are gathered from the members' own records, and the series may have further members that aren't given here. A pair of members is compared in the methods that have both. The methods disagree on it if two put it in opposite orders, each by more than any stated margin, and it's otherwise too close to tell if one is within that margin. Signs are counted likewise. A percentage is null where the mean size is within the margin. Agreement between methods doesn't show that they're right.", "quantities": [{"quantity": "Si 2p3/2 binding energy from the clean face's vacuum level, in eV", "methods_and_checks": ["Plane-wave PAW DFT in VASP 6.6.1, as the difference of total energies with and without a core hole, corrected on a surface for the hole's periodic images. Each functional takes the same structure, which r²SCAN+rVV10 in our DFT code relaxed, mostly from a learned potential's proposal. Each element's binding energies are tied to one measured line, so the functionals' agreement on their size shows little, and it's their changes between members that test them. The runs have a frozen core, and on our test molecules r²SCAN's 2p shifts of Al, Si, P and S were on average 6 to 7% larger than all-electron PySCF's, by up to 0.6 eV, and some metals' were off by as large a share or more. A small shift whose initial- and final-state parts nearly cancel can be off by a larger one. A member with unlike atoms of an element gives the sort that its note names. Unless the quantity names an element, that atom can be of another element from one member to the next, as the one that binds comes first. Outside metals each face has its own zero, its vacuum level, so a change of binding energy between faces includes that of their potentials, and spectra wouldn't show it as it stands. Members can differ in their site and coverage, and their own records have the known errors."], "members": [{"member": "amorphous SiO₂ with 4.1 OH per nm²", "note": "2p3/2 of Si in SiH(NMe2)3 (which has no bond to the surface), bonded to H and 3 N; its sort is unchecked against measurements", "r²SCAN": 106.75, "HSE06": 106.79, "PBEsol": 106.62}, {"member": "dried amorphous SiO₂, with strained, exposed Si and 1.4 free OH per nm²", "note": "2p3/2 of Si in SiH(NMe2)3, bonded to H and 3 N; its sort is unchecked against measurements", "r²SCAN": 107.52, "HSE06": 107.6, "PBEsol": 107.37}], "agreement": {"margin": 0.1, "all methods": {"on_each_member's_sign": {"agree": 2, "disagree": 0}, "on_each_pair's_order": {"agree": 1, "disagree": 0}}, "HSE06 against r²SCAN": {"on_each_member's_sign": {"agree": 2, "disagree": 0}, "on_each_pair's_order": {"agree": 1, "disagree": 0}, "mean_difference": 0.06, "mean_absolute_difference_as_percent_of_the_mean_size": 0.1, "mean_absolute_difference_in_changes_between_members_as_percent_of_their_mean_size": 5.2}, "PBEsol against r²SCAN": {"on_each_member's_sign": {"agree": 2, "disagree": 0}, "on_each_pair's_order": {"agree": 1, "disagree": 0}, "mean_difference": -0.14, "mean_absolute_difference_as_percent_of_the_mean_size": 0.1, "mean_absolute_difference_in_changes_between_members_as_percent_of_their_mean_size": 2.6}}}, {"quantity": "shift from free SiH(NMe2)3's Si bonded to H and 3 N, in eV", "methods_and_checks": ["Plane-wave PAW DFT in VASP 6.6.1, as the difference of total energies with and without a core hole, corrected on a surface for the hole's periodic images. Each functional takes the same structure, which r²SCAN+rVV10 in our DFT code relaxed, mostly from a learned potential's proposal. Each element's binding energies are tied to one measured line, so the functionals' agreement on their size shows little, and it's their changes between members that test them. The runs have a frozen core, and on our test molecules r²SCAN's 2p shifts of Al, Si, P and S were on average 6 to 7% larger than all-electron PySCF's, by up to 0.6 eV, and some metals' were off by as large a share or more. A small shift whose initial- and final-state parts nearly cancel can be off by a larger one. A member with unlike atoms of an element gives the sort that its note names. Unless the quantity names an element, that atom can be of another element from one member to the next, as the one that binds comes first. Outside metals each face has its own zero, its vacuum level, so a change of binding energy between faces includes that of their potentials, and spectra wouldn't show it as it stands. Members can differ in their site and coverage, and their own records have the known errors."], "members": [{"member": "amorphous SiO₂ with 4.1 OH per nm²", "note": "2p3/2 of Si in SiH(NMe2)3 (which has no bond to the surface), bonded to H and 3 N; counted from free SiH(NMe2)3's Si bonded to H and 3 N; its sort is unchecked against measurements", "r²SCAN": 0.59, "HSE06": 0.58, "PBEsol": 0.54}, {"member": "dried amorphous SiO₂, with strained, exposed Si and 1.4 free OH per nm²", "note": "2p3/2 of Si in SiH(NMe2)3, bonded to H and 3 N; counted from free SiH(NMe2)3's Si bonded to H and 3 N; its sort is unchecked against measurements", "r²SCAN": 1.36, "HSE06": 1.39, "PBEsol": 1.28}], "agreement": {"margin": 0.1, "all methods": {"on_each_member's_sign": {"agree": 2, "disagree": 0}, "on_each_pair's_order": {"agree": 1, "disagree": 0}}, "HSE06 against r²SCAN": {"on_each_member's_sign": {"agree": 2, "disagree": 0}, "on_each_pair's_order": {"agree": 1, "disagree": 0}, "mean_difference": 0.01, "mean_absolute_difference_as_percent_of_the_mean_size": 2.1, "mean_absolute_difference_in_changes_between_members_as_percent_of_their_mean_size": 5.2}, "PBEsol against r²SCAN": {"on_each_member's_sign": {"agree": 2, "disagree": 0}, "on_each_pair's_order": {"agree": 1, "disagree": 0}, "mean_difference": -0.065, "mean_absolute_difference_as_percent_of_the_mean_size": 6.7, "mean_absolute_difference_in_changes_between_members_as_percent_of_their_mean_size": 3.9}}}, {"quantity": "N 1s binding energy from the clean face's vacuum level, in eV", "methods_and_checks": ["Plane-wave PAW DFT in VASP 6.6.1, as the difference of total energies with and without a core hole, corrected on a surface for the hole's periodic images. Each functional takes the same structure, which r²SCAN+rVV10 in our DFT code relaxed, mostly from a learned potential's proposal. Each element's binding energies are tied to one measured line, so the functionals' agreement on their size shows little, and it's their changes between members that test them. The runs have a frozen core, and on our test molecules r²SCAN's 2p shifts of Al, Si, P and S were on average 6 to 7% larger than all-electron PySCF's, by up to 0.6 eV, and some metals' were off by as large a share or more. A small shift whose initial- and final-state parts nearly cancel can be off by a larger one. A member with unlike atoms of an element gives the sort that its note names. Unless the quantity names an element, that atom can be of another element from one member to the next, as the one that binds comes first. Outside metals each face has its own zero, its vacuum level, so a change of binding energy between faces includes that of their potentials, and spectra wouldn't show it as it stands. Members can differ in their site and coverage, and their own records have the known errors."], "members": [{"member": "amorphous SiO₂ with 4.1 OH per nm²", "note": "1s of N in SiH(NMe2)3 (which has no bond to the surface), bonded to 2 C and Si; the mean of 1 at 403.99 and 2 at 404.35 in r²SCAN; its sort is unchecked against measurements", "r²SCAN": 404.23, "HSE06": 404.26, "PBEsol": 404.35}, {"member": "dried amorphous SiO₂, with strained, exposed Si and 1.4 free OH per nm²", "note": "1s of N in SiH(NMe2)3, bonded to 2 C and Si, and to Si of the surface; its sort is unchecked against measurements", "r²SCAN": 406.21, "HSE06": 406.3, "PBEsol": 406.27}], "agreement": {"margin": 0.1, "all methods": {"on_each_member's_sign": {"agree": 2, "disagree": 0}, "on_each_pair's_order": {"agree": 1, "disagree": 0}}, "HSE06 against r²SCAN": {"on_each_member's_sign": {"agree": 2, "disagree": 0}, "on_each_pair's_order": {"agree": 1, "disagree": 0}, "mean_difference": 0.06, "mean_absolute_difference_as_percent_of_the_mean_size": 0.0, "mean_absolute_difference_in_changes_between_members_as_percent_of_their_mean_size": 3.0}, "PBEsol against r²SCAN": {"on_each_member's_sign": {"agree": 2, "disagree": 0}, "on_each_pair's_order": {"agree": 1, "disagree": 0}, "mean_difference": 0.09, "mean_absolute_difference_as_percent_of_the_mean_size": 0.0, "mean_absolute_difference_in_changes_between_members_as_percent_of_their_mean_size": 3.0}}}, {"quantity": "shift from free SiH(NMe2)3's N bonded to 2 C and Si, in eV", "methods_and_checks": ["Plane-wave PAW DFT in VASP 6.6.1, as the difference of total energies with and without a core hole, corrected on a surface for the hole's periodic images. Each functional takes the same structure, which r²SCAN+rVV10 in our DFT code relaxed, mostly from a learned potential's proposal. Each element's binding energies are tied to one measured line, so the functionals' agreement on their size shows little, and it's their changes between members that test them. The runs have a frozen core, and on our test molecules r²SCAN's 2p shifts of Al, Si, P and S were on average 6 to 7% larger than all-electron PySCF's, by up to 0.6 eV, and some metals' were off by as large a share or more. A small shift whose initial- and final-state parts nearly cancel can be off by a larger one. A member with unlike atoms of an element gives the sort that its note names. Unless the quantity names an element, that atom can be of another element from one member to the next, as the one that binds comes first. Outside metals each face has its own zero, its vacuum level, so a change of binding energy between faces includes that of their potentials, and spectra wouldn't show it as it stands. Members can differ in their site and coverage, and their own records have the known errors."], "members": [{"member": "amorphous SiO₂ with 4.1 OH per nm²", "note": "1s of N in SiH(NMe2)3 (which has no bond to the surface), bonded to 2 C and Si; the mean of 1 at 0.23 and 2 at 0.61 in r²SCAN; counted from free SiH(NMe2)3's N bonded to 2 C and Si; its sort is unchecked against measurements", "r²SCAN": 0.49, "HSE06": 0.47, "PBEsol": 0.44}, {"member": "dried amorphous SiO₂, with strained, exposed Si and 1.4 free OH per nm²", "note": "1s of N in SiH(NMe2)3, bonded to 2 C and Si, and to Si of the surface; counted from free SiH(NMe2)3's N bonded to 2 C and Si; its sort is unchecked against measurements", "r²SCAN": 2.46, "HSE06": 2.51, "PBEsol": 2.36}], "agreement": {"margin": 0.1, "all methods": {"on_each_member's_sign": {"agree": 2, "disagree": 0}, "on_each_pair's_order": {"agree": 1, "disagree": 0}}, "HSE06 against r²SCAN": {"on_each_member's_sign": {"agree": 2, "disagree": 0}, "on_each_pair's_order": {"agree": 1, "disagree": 0}, "mean_difference": 0.015, "mean_absolute_difference_as_percent_of_the_mean_size": 2.4, "mean_absolute_difference_in_changes_between_members_as_percent_of_their_mean_size": 3.6}, "PBEsol against r²SCAN": {"on_each_member's_sign": {"agree": 2, "disagree": 0}, "on_each_pair's_order": {"agree": 1, "disagree": 0}, "mean_difference": -0.075, "mean_absolute_difference_as_percent_of_the_mean_size": 5.1, "mean_absolute_difference_in_changes_between_members_as_percent_of_their_mean_size": 2.5}}}, {"quantity": "C 1s binding energy from the clean face's vacuum level, in eV", "methods_and_checks": ["Plane-wave PAW DFT in VASP 6.6.1, as the difference of total energies with and without a core hole, corrected on a surface for the hole's periodic images. Each functional takes the same structure, which r²SCAN+rVV10 in our DFT code relaxed, mostly from a learned potential's proposal. Each element's binding energies are tied to one measured line, so the functionals' agreement on their size shows little, and it's their changes between members that test them. The runs have a frozen core, and on our test molecules r²SCAN's 2p shifts of Al, Si, P and S were on average 6 to 7% larger than all-electron PySCF's, by up to 0.6 eV, and some metals' were off by as large a share or more. A small shift whose initial- and final-state parts nearly cancel can be off by a larger one. A member with unlike atoms of an element gives the sort that its note names. Unless the quantity names an element, that atom can be of another element from one member to the next, as the one that binds comes first. Outside metals each face has its own zero, its vacuum level, so a change of binding energy between faces includes that of their potentials, and spectra wouldn't show it as it stands. Members can differ in their site and coverage, and their own records have the known errors."], "members": [{"member": "amorphous SiO₂ with 4.1 OH per nm²", "note": "1s of C in SiH(NMe2)3 (which has no bond to the surface), bonded to 3 H and N; its sort is unchecked against measurements", "r²SCAN": 291.09, "HSE06": 291.11, "PBEsol": 291.0}, {"member": "dried amorphous SiO₂, with strained, exposed Si and 1.4 free OH per nm²", "note": "1s of C in SiH(NMe2)3, bonded to 3 H and N; its sort is unchecked against measurements", "r²SCAN": 292.03, "HSE06": 292.08, "PBEsol": 291.96}], "agreement": {"margin": 0.1, "all methods": {"on_each_member's_sign": {"agree": 2, "disagree": 0}, "on_each_pair's_order": {"agree": 1, "disagree": 0}}, "HSE06 against r²SCAN": {"on_each_member's_sign": {"agree": 2, "disagree": 0}, "on_each_pair's_order": {"agree": 1, "disagree": 0}, "mean_difference": 0.035, "mean_absolute_difference_as_percent_of_the_mean_size": 0.0, "mean_absolute_difference_in_changes_between_members_as_percent_of_their_mean_size": 3.2}, "PBEsol against r²SCAN": {"on_each_member's_sign": {"agree": 2, "disagree": 0}, "on_each_pair's_order": {"agree": 1, "disagree": 0}, "mean_difference": -0.08, "mean_absolute_difference_as_percent_of_the_mean_size": 0.0, "mean_absolute_difference_in_changes_between_members_as_percent_of_their_mean_size": 2.1}}}, {"quantity": "shift from free SiH(NMe2)3's C bonded to 3 H and N, in eV", "methods_and_checks": ["Plane-wave PAW DFT in VASP 6.6.1, as the difference of total energies with and without a core hole, corrected on a surface for the hole's periodic images. Each functional takes the same structure, which r²SCAN+rVV10 in our DFT code relaxed, mostly from a learned potential's proposal. Each element's binding energies are tied to one measured line, so the functionals' agreement on their size shows little, and it's their changes between members that test them. The runs have a frozen core, and on our test molecules r²SCAN's 2p shifts of Al, Si, P and S were on average 6 to 7% larger than all-electron PySCF's, by up to 0.6 eV, and some metals' were off by as large a share or more. A small shift whose initial- and final-state parts nearly cancel can be off by a larger one. A member with unlike atoms of an element gives the sort that its note names. Unless the quantity names an element, that atom can be of another element from one member to the next, as the one that binds comes first. Outside metals each face has its own zero, its vacuum level, so a change of binding energy between faces includes that of their potentials, and spectra wouldn't show it as it stands. Members can differ in their site and coverage, and their own records have the known errors."], "members": [{"member": "amorphous SiO₂ with 4.1 OH per nm²", "note": "1s of C in SiH(NMe2)3 (which has no bond to the surface), bonded to 3 H and N; counted from free SiH(NMe2)3's C bonded to 3 H and N; its sort is unchecked against measurements", "r²SCAN": -0.04, "HSE06": -0.03, "PBEsol": -0.11}, {"member": "dried amorphous SiO₂, with strained, exposed Si and 1.4 free OH per nm²", "note": "1s of C in SiH(NMe2)3, bonded to 3 H and N; counted from free SiH(NMe2)3's C bonded to 3 H and N; its sort is unchecked against measurements", "r²SCAN": 0.9, "HSE06": 0.94, "PBEsol": 0.85}], "agreement": {"margin": 0.1, "all methods": {"on_each_member's_sign": {"agree": 1, "disagree": 0, "too_close_to_tell": 1}, "on_each_pair's_order": {"agree": 1, "disagree": 0}}, "HSE06 against r²SCAN": {"on_each_member's_sign": {"agree": 1, "disagree": 0, "too_close_to_tell": 1}, "on_each_pair's_order": {"agree": 1, "disagree": 0}, "mean_difference": 0.025, "mean_absolute_difference_as_percent_of_the_mean_size": 5.3, "mean_absolute_difference_in_changes_between_members_as_percent_of_their_mean_size": 3.2}, "PBEsol against r²SCAN": {"on_each_member's_sign": {"agree": 1, "disagree": 0, "too_close_to_tell": 1}, "on_each_pair's_order": {"agree": 1, "disagree": 0}, "mean_difference": -0.06, "mean_absolute_difference_as_percent_of_the_mean_size": 12.8, "mean_absolute_difference_in_changes_between_members_as_percent_of_their_mean_size": 2.1}}}]}